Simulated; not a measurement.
{"property": "binding energies and charge levels of a defect pair", "host": "orthorhombic Si₂N₂O", "formula": "Si2N2O", "space_group": "Cmc2_1", "defect": "C on a site of N next to a vacancy of N", "symbol": "C_N–v_N", "method": "The defects' values and the gaps are calculated by DFT, and not measured. The main ones are the hybrid HSE06's, with PBE0's and r²SCAN's beside them where those were obtained. The program is the DFT code, a plane-wave PAW code, at 420 eV, with one mean-value k-point in each supercell. In every functional the cell is held at r²SCAN's lattice, and the host's sites and the distances between them are r²SCAN's. At each charge r²SCAN relaxed many starts in the small cell (sites, bonds made or broken, spins and random moves), and the best of those in the main cell. HSE06 then relaxed the best few at the charges that might be stable, with further starts where a carrier might settle on one atom. PBE0, whose gap is wider, relaxed HSE06's lowest states again. Charged cells have Kumagai and Oba's correction (Phys. Rev. B 89, 195205), by our own code, with the static permittivity. Band edges are the perfect crystal's in the same functional, a hybrid's from a coarse mesh plus r²SCAN's change to a fine one, and they aren't shifted to the measured gap. As a check of the size, r²SCAN's lowest structures were relaxed again in the large cell. There is no spin–orbit coupling, dispersion term or vibrational energy. Each run's spin is collinear and fixed. Open shells with no net spin were tried only on dangling bonds in a covalent crystal, or where some moments had turned over by themselves. Holes on separate anions were mostly tried only with parallel spins, so their net spin is undecided.", "known_error": "Against 60 measured levels of pairs, most of them in Si and none a deep one in an oxide, this method's HSE06 missed by 0.09 eV on average and by at most 0.42, so close levels or spins may be in the wrong order, and 14 of the 60 came out metastable or at or beyond a band's edge. Against 18 measured binding energies HSE06 missed by 0.21 eV on average and by at most 0.74, nearly always binding too strongly. Other functionals' values weren't checked against measurements. Levels in wide-gap oxides and nitrides are probably less sure, since they move with the share of exact exchange. The large cell moved about 95% of r²SCAN's levels and bindings by 0.09 eV or less, though it tends to move a layered host's further. Searching 61 defects again, with three times the random moves, found a lower state in HSE06 for 5 of them, by 0.2 to 0.5 eV, and at 7 of 183 stable charges.", "definitions": "The two parts are nearest neighbours of their kinds of site, and an interstitial lies beside its partner or on an atom beside it. A binding energy is the separate parts' energy less the pair's, so it's positive where they attract. At a fixed charge the parts share it in the cheapest way that their counted states allow, which may leave a hole (h⁺) or an electron (e⁻) to the crystal. At a given Fermi level each has its own stable charge, and electrons come and go at that level. A neutral defect is the lowest of its neutral state and its charged ones with their carriers given to the crystal, at the band's edge or self-trapped. Each charge has the lowest sites, shape and spin that were found for it, so a level may join states on unlike sites. Levels are thermodynamic. Stable charges, structures and unlabelled values are HSE06's. A level at or just beyond an edge is of a localised state, and may lie inside the real gap, above all where HSE06's is too narrow. Another functional's values are for the same charges, from its own valence band, and may lie outside its own gap. They're left out where no such state was obtained in it, or its lowest isn't counted. A state isn't counted if a carrier has over 30% of its weight spread on the far half of the atoms, so shallow, hydrogen-like levels are missing, and such a donor or acceptor shows as charged across the gap. Nor is one in which the host breaks down at an extreme charge, by joining its anions with more holes than the parts bring or by further atoms leaving their sites, though most that have a milder charge's shape do count, as do most pairs with v_O at +2. Such states weren't searched in full. A state's energy is its cell's less the perfect cell's, with its electrons exchanged at the valence band's top and no reservoir for its atoms. Its nearest atoms are in Å from its middle. An atom's moment is the spin in its share of the cell, which can be a neighbour's dangling bond's. A small v is a vacancy.", "notes_with_values_in_HSE06_unless_they_name_another_method": ["Some of these results are doubtful; see the notes after them."], "band_gap_eV": {"HSE06": 6.61, "PBE0": 7.36, "r2SCAN": 5.61}, "binding_energies": {"at_fixed_charge": [{"reaction": "C_N(0) + v_N(+3) → C_N–v_N(+3)", "binding_eV": {"HSE06": 0.24, "PBE0": 0.24, "r2SCAN": 0.29, "r2SCAN_in_the_large_cell": 0.34}}, {"reaction": "C_N(+1) + v_N(+1) → C_N–v_N(+2)", "binding_eV": {"HSE06": 0.56, "PBE0": 0.58, "r2SCAN": 0.21, "r2SCAN_in_the_large_cell": 0.28}}, {"reaction": "C_N(0) + v_N(+1) → C_N–v_N(+1)", "binding_eV": {"HSE06": 0.22, "PBE0": 0.22, "r2SCAN": 0.23, "r2SCAN_in_the_large_cell": 0.23}}, {"reaction": "C_N(-1) + v_N(+1) → C_N–v_N(0)", "binding_eV": {"HSE06": 1.35, "PBE0": 1.35, "r2SCAN": 1.32, "r2SCAN_in_the_large_cell": 1.33}}, {"reaction": "C_N(-1) + v_N(0) → C_N–v_N(-1)", "binding_eV": {"HSE06": 0.45, "PBE0": 0.45, "r2SCAN": 0.44, "r2SCAN_in_the_large_cell": 0.44}}, {"reaction": "C_N(-1) + v_N(-1) → C_N–v_N(-2)", "binding_eV": {"HSE06": -0.4, "PBE0": -0.4, "r2SCAN": -0.43, "r2SCAN_in_the_large_cell": -0.41}}], "by_fermi_level_in_HSE06": [{"fermi_level": "the valence band's top", "reaction": "C_N(+1) + v_N(+3) + e⁻ → C_N–v_N(+3)", "binding_eV": {"HSE06": 0.11}}, {"fermi_level": "mid-gap", "reaction": "C_N(-1) + v_N(0) → C_N–v_N(0) + e⁻", "binding_eV": {"HSE06": 1.04}}, {"fermi_level": "the conduction band's bottom", "reaction": "C_N(-1) + v_N(-2) → C_N–v_N(-2) + e⁻", "binding_eV": {"HSE06": -0.85}}], "between_neutral_defects_in_HSE06": {"binding_eV": {"HSE06": 1.66}, "with_their_carriers_in_the_crystal": []}}, "stable_charges_in_HSE06": [3, 2, 1, 0, -1, -2], "charge_transition_levels": [{"transition": "(+3/+2)", "above_valence_band_eV": {"HSE06": 0.39, "PBE0": 0.78, "r2SCAN": -0.26, "r2SCAN_in_the_large_cell": -0.29}, "below_conduction_band_in_HSE06_eV": 6.22}, {"transition": "(+2/+1)", "above_valence_band_eV": {"HSE06": 0.47, "PBE0": 0.85, "r2SCAN": -0.38, "r2SCAN_in_the_large_cell": -0.3}, "below_conduction_band_in_HSE06_eV": 6.14}, {"transition": "(+1/0)", "above_valence_band_eV": {"HSE06": 1.56, "PBE0": 1.95, "r2SCAN": 0.98, "r2SCAN_in_the_large_cell": 0.97}, "below_conduction_band_in_HSE06_eV": 5.05}, {"transition": "(0/-1)", "above_valence_band_eV": {"HSE06": 3.89, "PBE0": 4.29, "r2SCAN": 3.2, "r2SCAN_in_the_large_cell": 3.2}, "below_conduction_band_in_HSE06_eV": 2.71}, {"transition": "(-1/-2)", "above_valence_band_eV": {"HSE06": 4.46, "PBE0": 4.85, "r2SCAN": 3.89, "r2SCAN_in_the_large_cell": 3.88}, "below_conduction_band_in_HSE06_eV": 2.14}], "levels_at_or_just_beyond_an_edge_in_HSE06": [{"transition": "(-2/-3)", "above_valence_band_eV": {"HSE06": 6.85, "r2SCAN": 6.06}, "below_conduction_band_in_HSE06_eV": -0.24}], "parts_alone": {"C_N": {"stable_charges_in_HSE06": [1, 0, -1], "charge_transition_levels": [{"transition": "(+1/0)", "above_valence_band_eV": {"HSE06": 0.13, "PBE0": 0.49, "r2SCAN": -0.35, "r2SCAN_in_the_large_cell": -0.35}, "below_conduction_band_in_HSE06_eV": 6.48}, {"transition": "(0/-1)", "above_valence_band_eV": {"HSE06": 2.68, "PBE0": 3.08, "r2SCAN": 2.07, "r2SCAN_in_the_large_cell": 2.07}, "below_conduction_band_in_HSE06_eV": 3.92}]}, "v_N": {"stable_charges_in_HSE06": [3, 1, 0, -1, -2], "charge_transition_levels": [{"transition": "(+3/+1)", "above_valence_band_eV": {"HSE06": 0.42, "PBE0": 0.81, "r2SCAN": -0.35, "r2SCAN_in_the_large_cell": -0.35}, "below_conduction_band_in_HSE06_eV": 6.19}, {"transition": "(+1/0)", "above_valence_band_eV": {"HSE06": 3.0, "PBE0": 3.39, "r2SCAN": 2.32, "r2SCAN_in_the_large_cell": 2.31}, "below_conduction_band_in_HSE06_eV": 3.61}, {"transition": "(0/-1)", "above_valence_band_eV": {"HSE06": 3.61, "PBE0": 4.0, "r2SCAN": 3.03, "r2SCAN_in_the_large_cell": 3.03}, "below_conduction_band_in_HSE06_eV": 3.0}, {"transition": "(-1/-2)", "above_valence_band_eV": {"HSE06": 6.16, "PBE0": 6.56, "r2SCAN": 5.38, "r2SCAN_in_the_large_cell": 5.4}, "below_conduction_band_in_HSE06_eV": 0.45}], "levels_of_metastable_charges_between": [{"transition": "(+3/+2)", "above_valence_band_eV": {"HSE06": 0.88, "PBE0": 1.27, "r2SCAN": 0.02, "r2SCAN_in_the_large_cell": -0.02}, "below_conduction_band_in_HSE06_eV": 5.73}], "levels_at_or_just_beyond_an_edge_in_HSE06": [{"transition": "(-2/-3)", "above_valence_band_eV": {"HSE06": 6.73, "PBE0": 7.13, "r2SCAN": 6.08, "r2SCAN_in_the_large_cell": 6.12}, "below_conduction_band_in_HSE06_eV": -0.12, "below_conduction_band_in_PBE0_eV": 0.23}]}}, "states": [{"method": "HSE06", "charge": 4, "stable_for_fermi_levels_eV": null, "net_spin_μB": 0, "structure": "One Si lies between the sites, with 2 O at 1.58 to 1.77 Å, 1 N at 1.69 Å, 1 C at 1.87 Å and 1 Si at 2.42 Å. One C lies on a 3-fold site of N, with 3 Si at 1.84 to 1.88 Å. A 3-fold site of N is empty, 2.85 Å from the Si and 3.00 Å from the C. A 4-fold site of Si is empty, 1.14 Å from the Si and 1.80 Å from the C. The two empty sites are 1.72 Å apart. Those two atoms are 1.87 Å apart. Of the host's other atoms, these have drawn together: Si–Si from 3.04 to 2.55 Å and N–Si from 3.23 to 2.02 Å.", "energy_eV": {"HSE06": 523.871}, "of_which_Kumagai_Oba_correction_eV": 3.543}, {"method": "HSE06", "charge": 3, "stable_for_fermi_levels_eV": [0.0, 0.39], "net_spin_μB": 1, "structure": "One C lies on a 3-fold site of N, with 3 Si at 1.75 to 1.85 Å. A 3-fold site of N is empty, 2.75 Å from the C. Of the host's other atoms, these have drawn together: Si–Si from 2.94 to 2.44 Å, N–Si from 3.23 to 2.03 Å and Si–O from 3.34 to 1.90 Å. Its largest moments, in μB, are 0.80 on C.", "energy_eV": {"HSE06": 522.316}, "of_which_Kumagai_Oba_correction_eV": 2.011, "nearest_atoms": ["C -0.03 -0.68 1.20", "Si -0.50 0.98 0.87", "Si 0.97 -1.99 0.46", "Si -0.35 -0.86 3.01", "Si 1.56 2.55 -2.40", "Si -0.47 -1.69 -2.41"], "next_state_found": {"method": "HSE06", "higher_by_eV": {"HSE06": 0.14}, "net_spin_μB": 1, "structure": "One Si lies between the sites, with 2 O at 1.59 to 1.86 Å, 1 N at 1.69 Å, 1 C at 1.80 Å and 1 Si at 2.44 Å. One C lies on a 3-fold site of N, with 3 Si at 1.80 to 1.83 Å. A 3-fold site of N is empty, 2.73 Å from the Si and 2.90 Å from the C. A 4-fold site of Si is empty, 1.03 Å from the Si and 1.72 Å from the C. The two empty sites are 1.72 Å apart. Those two atoms are 1.80 Å apart. Of the host's other atoms, these have drawn together: Si–Si from 3.04 to 2.55 Å and Si–N from 3.23 to 2.02 Å. Its largest moments, in μB, are 0.77 on C."}}, {"method": "HSE06", "charge": 2, "stable_for_fermi_levels_eV": [0.39, 0.47], "net_spin_μB": 0, "structure": "One C lies on a 3-fold site of N, with 3 Si at 1.69 to 1.81 Å. A 3-fold site of N is empty, 2.67 Å from the C. Of the host's other atoms, these have drawn together: Si–Si from 3.04 to 2.55 Å and Si–N from 3.23 to 2.01 Å.", "energy_eV": {"HSE06": 522.706}, "of_which_Kumagai_Oba_correction_eV": 0.932, "nearest_atoms": ["C -0.24 -1.31 0.01", "Si -0.99 -0.18 -1.00", "Si -0.72 -1.60 1.70", "Si 0.67 -2.65 -0.80", "Si 0.67 1.08 2.08", "Si 0.76 3.66 -1.24"], "next_state_found": {"method": "HSE06", "higher_by_eV": {"HSE06": 0.06}, "net_spin_μB": 0, "structure": "One C lies on a 3-fold site of N, with 3 Si at 1.68 to 1.79 Å. A 3-fold site of N is empty, 2.80 Å from the C. Of the host's other atoms, these have drawn together: Si–Si from 2.94 to 2.44 Å, Si–Si from 3.04 to 2.55 Å, N–Si from 3.23 to 2.02 Å and O–Si from 3.34 to 1.94 Å."}}, {"method": "HSE06", "charge": 1, "stable_for_fermi_levels_eV": [0.47, 1.56], "net_spin_μB": 1, "structure": "One C lies on a 3-fold site of N, with 3 Si at 1.81 to 1.83 Å. A 3-fold site of N is empty, 2.71 Å from the C. Its largest moments, in μB, are 0.79 on C.", "energy_eV": {"HSE06": 523.172}, "of_which_Kumagai_Oba_correction_eV": 0.216, "nearest_atoms": ["C 0.00 -0.67 1.18", "Si -0.38 0.91 0.39", "Si 0.91 1.90 -1.91", "Si -0.35 -0.88 -1.95", "Si 1.00 -2.00 0.47", "Si -0.38 -0.84 2.96"], "next_state_found": {"method": "HSE06", "higher_by_eV": {"HSE06": 0.06}, "net_spin_μB": 1, "structure": "One C lies on a 3-fold site of N, with 3 Si at 1.80 to 1.83 Å. A 3-fold site of N is empty, 2.71 Å from the C. Its largest moments, in μB, are 0.77 on C."}}, {"method": "HSE06", "charge": 0, "stable_for_fermi_levels_eV": [1.56, 3.89], "net_spin_μB": 0, "structure": "One C lies on a 3-fold site of N, with 3 Si at 1.69 to 1.77 Å. A 3-fold site of N is empty, 2.79 Å from the C.", "energy_eV": {"HSE06": 524.73}, "of_which_Kumagai_Oba_correction_eV": 0, "nearest_atoms": ["C -0.29 -1.36 -0.01", "Si 0.61 1.29 1.56", "Si 0.63 2.80 -0.61", "Si -0.85 -0.05 -0.90", "Si -0.66 -1.50 1.71", "Si 0.69 -2.63 -0.78"], "next_state_found": {"method": "HSE06", "higher_by_eV": {"HSE06": 0.08}, "net_spin_μB": 0, "structure": "One C lies on a 3-fold site of N, with 3 Si at 1.69 to 1.77 Å. A 3-fold site of N is empty, 2.81 Å from the C."}}, {"method": "HSE06", "charge": -1, "stable_for_fermi_levels_eV": [3.89, 4.46], "net_spin_μB": 1, "structure": "One C lies on a 3-fold site of N, with 3 Si at 1.76 to 1.77 Å. A 3-fold site of N is empty, 2.59 Å from the C. Its largest moments, in μB, are 0.41 on Si, 0.17 on Si and 0.12 on Si.", "energy_eV": {"HSE06": 528.625}, "of_which_Kumagai_Oba_correction_eV": 0.3, "nearest_atoms": ["C -0.23 -1.27 -0.01", "Si 0.44 2.51 -0.74", "Si -0.68 0.21 -0.85", "Si 0.59 1.13 1.70", "Si -0.68 -1.54 1.67", "Si 0.62 -2.62 -0.76"], "next_state_found": {"method": "HSE06", "higher_by_eV": {"HSE06": 0.05}, "net_spin_μB": 1, "structure": "One C lies on a 3-fold site of N, with 3 Si at 1.75 to 1.77 Å. A 3-fold site of N is empty, 2.67 Å from the C. Of the host's other atoms, these have drawn together: Si–Si from 3.04 to 2.54 Å. Its largest moments, in μB, are 0.44 on Si, 0.14 on Si and 0.12 on Si."}}, {"method": "HSE06", "charge": -2, "stable_for_fermi_levels_eV": [4.46, 6.61], "net_spin_μB": 0, "structure": "One C lies on a 3-fold site of N, with 3 Si at 1.76 to 1.79 Å. A 3-fold site of N is empty, 2.56 Å from the C. Of the host's other atoms, these have drawn together: Si–Si from 3.04 to 2.38 Å.", "energy_eV": {"HSE06": 533.087}, "of_which_Kumagai_Oba_correction_eV": 1.1, "nearest_atoms": ["C -0.24 -1.26 -0.03", "Si 0.41 2.32 -0.60", "Si -0.69 0.23 -0.92", "Si 0.63 1.23 1.68", "Si 0.60 -2.62 -0.75", "Si -0.65 -1.49 1.66"], "next_state_found": {"method": "HSE06", "higher_by_eV": {"HSE06": 0.03}, "net_spin_μB": 0, "structure": "One C lies on a 3-fold site of N, with 3 Si at 1.75 to 1.80 Å. A 3-fold site of N is empty, 2.61 Å from the C. Of the host's other atoms, these have drawn together: Si–Si from 2.94 to 2.40 Å."}}, {"method": "HSE06", "charge": -3, "stable_for_fermi_levels_eV": null, "net_spin_μB": 1, "structure": "One C lies on a 3-fold site of N, with 3 Si at 1.75 to 1.82 Å. A 3-fold site of N is empty, 2.54 Å from the C. Of the host's other atoms, these have drawn together: Si–Si from 3.04 to 2.30 Å and Si–Si from 2.94 to 2.43 Å. Its largest moments, in μB, are 0.33 on Si, 0.16 on Si and 0.11 on Si.", "energy_eV": {"HSE06": 539.936}, "of_which_Kumagai_Oba_correction_eV": 2.399}, {"method": "HSE06", "charge": -4, "stable_for_fermi_levels_eV": null, "net_spin_μB": 0, "structure": "One C lies on a 3-fold site of N, with 3 Si at 1.74 to 1.84 Å. A 3-fold site of N is empty, 2.53 Å from the C. Of the host's other atoms, these have drawn together: Si–Si from 3.04 to 2.33 Å and Si–Si from 2.94 to 2.39 Å.", "energy_eV": {"HSE06": 547.357}, "of_which_Kumagai_Oba_correction_eV": 4.187}], "search": {"charges_tried": [-4, -3, -2, -1, 0, 1, 2, 3, 4], "r2SCAN_relaxations_in_the_small_cell": 532, "r2SCAN_relaxations_in_the_main_cell": 82, "HSE06_relaxations": 33}, "host_crystal": {"lattice": "relaxed in r²SCAN", "primitive_cell_Å": ["0.0000 0.0000 4.8561", "4.4422 2.7507 0.0000", "-4.4422 2.7507 0.0000"], "atoms_Å": ["Si -2.8714 3.5795 4.8557", "Si 2.8714 1.9219 2.4276", "Si 2.8714 3.5795 4.8557", "Si -2.8714 1.9219 2.4276", "O 0.0000 1.1598 0.2482", "O 0.0000 4.3416 2.6763", "N -2.5025 3.4336 3.1812", "N 2.5025 2.0679 0.7531", "N 2.5025 3.4336 3.1812", "N -2.5025 2.0679 0.7531"], "static_permittivity_in_r2SCAN_xx_yy_zz": [5.3, 6.1, 6.4], "supercells": {"small": {"atoms": 80, "nearest_image_Å": 10.4}, "main": {"atoms": 160, "nearest_image_Å": 13.5, "matrix": [[-2, 2, 1], [-2, -2, -1], [0, -2, 1]], "k_point": [0.23, 0.27, -0.25]}, "large": {"atoms": 320, "nearest_image_Å": 17.2}}}, "notes_on_the_results": {"notes_with_values_in_HSE06_unless_they_name_another_method": ["C_N–v_N(+1) is metastable: in r²SCAN the same atoms are 0.92 eV lower as another defect, which isn't counted and wasn't itself searched. There: One C lies on a 3-fold site of N, with 3 Si at 1.78 to 1.82 Å. One O lies on a 3-fold site of N, with 3 Si at 1.78 to 1.82 Å. A 2-fold site of O is empty, 5.10 Å from the C and 2.71 Å from the O. Those two atoms are 2.81 Å apart. Its largest moments, in μB, are 0.77 on C.", "C_N–v_N(0) is metastable: in r²SCAN the same atoms are 0.88 eV lower as another defect, which isn't counted and wasn't itself searched. There: One O lies on a 3-fold site of N, with 3 Si at 1.72 to 2.07 Å. One C lies on a 3-fold site of N, with 3 Si at 1.73 to 1.77 Å. A 2-fold site of O is empty, 2.59 Å from the O and 2.61 Å from the C. Those two atoms are 2.90 Å apart. Of the host's other atoms, these have drawn together: Si–Si from 3.14 to 2.54 Å.", "In r²SCAN, at some Fermi levels, the atoms of C_N–v_N are lower as another defect of charge +1, which isn't counted. There: One C lies on a 3-fold site of N, with 3 Si at 1.78 to 1.82 Å. One O lies on a 3-fold site of N, with 3 Si at 1.78 to 1.82 Å. A 2-fold site of O is empty, 5.10 Å from the C and 2.71 Å from the O. Those two atoms are 2.81 Å apart. Its largest moments, in μB, are 0.77 on C.", "v_N(+3) is metastable: in r²SCAN the same atoms are 1.28 eV lower as another defect, which isn't counted and wasn't itself searched. There: One O lies on a 3-fold site of N, with 3 Si at 1.65 to 1.90 Å. A 2-fold site of O is empty, 2.71 Å from the O.", "v_N(0) is metastable: in r²SCAN the same atoms are 0.38 eV lower as another defect, which isn't counted and wasn't itself searched. There: One O lies 0.37 Å from a 3-fold site of N, with 2 Si at 1.64 to 1.65 Å. A 2-fold site of O is empty, 3.08 Å from the O. Of the host's other atoms, these have drawn together: Si–Si from 3.14 to 2.43 Å. Its largest moments, in μB, are 0.59 on Si, 0.10 on O and 0.10 on Si.", "In r²SCAN, at some Fermi levels, the atoms of v_N are lower as another defect of charge 0, which isn't counted. There: One O lies 0.37 Å from a 3-fold site of N, with 2 Si at 1.64 to 1.65 Å. A 2-fold site of O is empty, 3.08 Å from the O. Of the host's other atoms, these have drawn together: Si–Si from 3.14 to 2.43 Å. Its largest moments, in μB, are 0.59 on Si, 0.10 on O and 0.10 on Si."]}, "run_times": ["search of many r²SCAN relaxations, four at a time, in the small cell, 13 runs (79 to 80 atoms): 555 to 1,816 s each on 16 vCPUs (AMD EPYC, Intel Xeon).", "r²SCAN relaxation, in the main cell, 84 runs: 28 to 211 s each on 8 vCPUs (AMD EPYC, Intel Xeon).", "HSE06 band edges, in the primitive cell (10 atoms): 25 s on 32 vCPUs (AMD EPYC).", "r²SCAN band edges, in the primitive cell, 2 runs (10 atoms): 5 to 22 s each on 32 vCPUs (AMD EPYC).", "HSE06 relaxation, in the main cell, 34 runs: 6 to 12 s each on one H100.", "r²SCAN relaxation, in the large cell, 7 runs: 4 to 9 s each on one H100.", "PBE0 relaxation, in the main cell, 7 runs: 5 to 8 s each on one H100.", "PBE0 band edges, in the primitive cell (10 atoms): 18 s on 32 vCPUs (AMD EPYC)."]}